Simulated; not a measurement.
{"formula": "LaYSc2S4", "space_group": "P2/m", "property": "band gap", "method": {"name": "HSE06, without phonons or spin–orbit coupling", "program": "dft", "known_error": "In our tests HSE06 closed several narrow gaps, of up to 0.3 eV, and an optical one of 0.75 eV. A zero can also be false where the real crystal has a lower symmetry."}, "notes": ["The calculation keeps the crystal's symmetry, so it could miss a gap that needs orbitals or charges to order, or atoms to pair."], "values": {"band_gap_eV": 0.0}, "structure": {"cell": {"a": 6.67, "b": 3.832, "c": 6.757, "beta": 109.03}, "sites": [["La", "1a", 0, 0, 0], ["Y", "1e", 0.5, 0.5, 0], ["Sc", "1f", 0, 0.5, 0.5], ["Sc", "1g", 0.5, 0, 0.5], ["S", "2m", 0.2514, 0, 0.7273], ["S", "2n", 0.2689, 0.5, 0.2797]], "relaxed_in": "r²SCAN", "starting_structure": "a calculated one from the Alexandria database"}, "ground_state": {"method": "r²SCAN", "program": "dft", "energy_above_hull_meV_per_atom": 51, "band_gap_eV": 0.0, "magnetic_order": "none"}, "run_times": {"this_property": ["HSE06 single point with band energies (8 atoms, 96 k-points, bands at 11 k-points): 23 s on 16 vCPUs (AMD EPYC)."]}}